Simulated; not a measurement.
{"formula": "V2PtSi2", "space_group": "P4/mbm", "property": "orbital make-up of the electronic states", "method": {"name": "r²SCAN, with Löwdin's projections of the states", "program": "our DFT code", "known_error": "In our tests on 61 crystals, our DFT code and VASP agreed within 0.05 eV on a centre and 1 point on a share nine times in ten, but another choice of orbitals often changes a share by 10 to 60% of itself, and typically moves a centre by 0.1 eV, or by 0.3 for an early metal's d and 0.7 for a metal's p."}, "notes": ["Our DFT code projects the states on free atoms' orbitals, made orthogonal by Löwdin's method, and our own script averages over energy, so counts and shares are approximate.", "A shell's centre is the mean energy of the middle 80% of its filled states, over all its element's atoms, and its marks are the means around their 10% and 90% points. Its count includes its share of the bonds, so a formally empty shell has one too.", "Energies are from the Fermi level, and states are counted down to −12 eV, or −17 for V 3d and Si 3p. A shell may have gaps between its marks, so its centre is a mean and needn't be a level. Weight in a distant band can pull a mark far out, and the centre too.", "Densities of states are of both spins, and are converged to about 5%, except beside narrow peaks and in dips. Those at the Fermi level are averaged over about 0.1 eV, so beside a steep edge they take in its tail.", "The rest of the states lies in shells that aren't named, such as most elements' outer s, or in no orbital, as between the atoms. Most metals' empty p shells aren't projected on, so their neighbours' counts and shares take in part of that weight.", "These states are calculated without spin–orbit coupling, which would split Pt 5d.", "The remaining notes are on the crystal's structure and ground state.", "r²SCAN can give a metal moments that are too large, or that the real one lacks, and can choose the wrong order.", "r²SCAN's large moments on V made several metals' volumes over 5% too large in our tests."], "values": {"filled_shells": {"V 3d": {"electrons_per_atom": 4.0, "centre_eV": -1.83, "lower_mark_eV": -5.1, "upper_mark_eV": -0.4}, "Pt 5d": {"electrons_per_atom": 8.9, "centre_eV": -4.72, "lower_mark_eV": -7.0, "upper_mark_eV": -2.4}, "Si 3p": {"electrons_per_atom": 3.0, "centre_eV": -4.53, "lower_mark_eV": -8.3, "upper_mark_eV": -1.7}}, "states_at_the_fermi_level_per_eV_per_atom": 0.15, "mean_states_per_eV_per_atom_in_ranges_from_the_fermi_level": {"−1.5 to 0 eV": 0.72, "−0.3 to 0 eV": 0.37, "0 to 0.3 eV": 0.2, "0 to 1.5 eV": 0.67}, "shares_at_the_fermi_level_percent": {"V 3d": 84, "Si 3p": 6, "Pt 5d": 4, "the rest": 6}, "states_at_the_fermi_level_per_eV_per_atom_of_its_element": {"V 3d": 0.31, "Pt 5d": 0.026, "Si 3p": 0.022}}, "structure": {"cell": {"a": 6.109, "c": 3.777}, "sites": [["V", "4g", 0.1646, 0.6646, 0], ["Pt", "2b", 0, 0, 0.5], ["Si", "4h", 0.367, 0.867, 0.5]], "relaxed_in": "r²SCAN", "starting_structure": "a calculated one from the Alexandria database"}, "ground_state": {"method": "r²SCAN", "program": "our DFT code", "energy_above_hull_meV_per_atom": 58, "magnetic_order": "antiferromagnetic"}, "notes_on_the_results": {"notes": ["Within 1.5 eV of the Fermi level the density of states, per eV and atom and averaged over about 0.1 eV, is highest (1.39) at +1.05 eV. Within 1.5 eV of the Fermi level it is lowest (0.13) at +0.10 eV."]}, "run_times": {"this_property": ["Our DFT code, r²SCAN single point with density of states (20 atoms, 180 k-points, 1,089-point k-mesh for the density of states, spin-polarised): 28 s on 16 vCPUs (AMD EPYC)."]}}